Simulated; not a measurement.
{"series": "Gases splitting across Si–C in amorphous SiBCN with 8% H", "what_changes": "the gas", "about": "These values are gathered from the members' own records, and the series may have further members that aren't given here. A pair of members is compared in the methods that have both. The methods disagree on it if two put it in opposite orders, each by more than any stated margin, and it's otherwise too close to tell if one is within that margin. Signs are counted likewise. A percentage is null where the mean size is within the margin. Agreement between methods doesn't show that they're right.", "quantities": [{"quantity": "the lowest top over the free gas, in eV", "methods_and_checks": ["Plane-wave PAW DFT in VASP 6.6.1, at Γ, in periodic amorphous cells with no surface, which a learned potential quenched or annealed and DFT relaxed. The learned potential PET-MAD searched the bonds, and r²SCAN+rVV10 repeated a few. The other methods are single points at its structures. A molecule H–Y splits across a bond M–X, to give M–Y and X–H. It reacts, with no second one to help it, and energies have no zero-point term. A top is a path's highest saddle, and its barrier counts from the lowest minimum found before it, inside the film. A lowest value is among the few bonds that DFT repeated, and a typical one is a mean over about three near the potential's median. Energies over the free gas include the strain of making room in a cell of fixed volume, which a surface would spare, and which can outweigh the bonds' own energies in a dense film or for a large molecule. At a metal, Y usually ends among several cations, of which M is only one and needn't be the nearest, so a film's different bonds can give much the same products. In a silicate X may have no second Si, so that the reaction there cuts no bridge between two Si. These reactions missed our thin check against measurements: the lowest energies of reaction were about 1.1 eV (530%) too low, the measured ones lay between our lowest and typical ones, and one of three orders was wrong. In small molecules all four functionals put such tops about 0.2 eV (15%) under CCSD(T)'s, so their agreement doesn't bound the error. A typical value is also unsure by about 0.2 eV (11 to 27%), from the choice of bonds. In films with a metal, a harder search moved values by up to 0.4 eV (about half their size), and a large molecule's typical ones by far more."], "members": [{"member": "H₂", "note": "M and X stay bonded.", "r²SCAN+rVV10": 0.81, "r²SCAN": 0.91, "rev-vdW-DF2": 0.87, "PBE0-D3(BJ)": 0.79}, {"member": "NH₃", "note": "M and X stay bonded.", "r²SCAN+rVV10": -0.46, "r²SCAN": -0.2, "rev-vdW-DF2": -0.31, "PBE0-D3(BJ)": -0.5}, {"member": "H₂O", "note": "Of the 6 bonds studied, the molecule splits at another bond first at 1. The path's stretches weren't all joined by saddles' own descents, so it may have a further hump.", "r²SCAN+rVV10": -0.36, "r²SCAN": -0.16, "rev-vdW-DF2": -0.12, "PBE0-D3(BJ)": -0.4}, {"member": "CH₃OH", "note": "Of the 6 bonds studied, the molecule splits at another bond first at 1. M and X stay bonded.", "r²SCAN+rVV10": -0.08, "r²SCAN": 0.36, "rev-vdW-DF2": -0.05, "PBE0-D3(BJ)": 0.07}, {"member": "HF", "note": "Of the 7 bonds studied, the molecule splits at another bond first at 6. By the potential, the molecule splits at another bond first at 7 of 24 random bonds, so it may have easier ways to react. M and X stay bonded.", "r²SCAN+rVV10": -0.59, "r²SCAN": -0.44, "rev-vdW-DF2": -0.57, "PBE0-D3(BJ)": -0.4}, {"member": "HBr", "note": "Of the 4 bonds studied, the molecule splits at another bond first at 3.", "r²SCAN+rVV10": 1.04, "r²SCAN": 1.4, "rev-vdW-DF2": 1.13, "PBE0-D3(BJ)": 0.95}], "agreement": {"margin": 0.1, "all methods": {"on_each_member's_sign": {"agree": 5, "disagree": 0, "too_close_to_tell": 1}, "on_each_pair's_order": {"agree": 11, "disagree": 0, "too_close_to_tell": 4}}, "r²SCAN against r²SCAN+rVV10": {"on_each_member's_sign": {"agree": 5, "disagree": 0, "too_close_to_tell": 1}, "on_each_pair's_order": {"agree": 14, "disagree": 0, "too_close_to_tell": 1}, "mean_difference": 0.252, "mean_absolute_difference_as_percent_of_the_mean_size": 45.2, "mean_absolute_difference_in_changes_between_members_as_percent_of_their_mean_size": 19.5}, "rev-vdW-DF2 against r²SCAN+rVV10": {"on_each_member's_sign": {"agree": 5, "disagree": 0, "too_close_to_tell": 1}, "on_each_pair's_order": {"agree": 13, "disagree": 0, "too_close_to_tell": 2}, "mean_difference": 0.0983, "mean_absolute_difference_as_percent_of_the_mean_size": 17.7, "mean_absolute_difference_in_changes_between_members_as_percent_of_their_mean_size": 12.2}, "PBE0-D3(BJ) against r²SCAN+rVV10": {"on_each_member's_sign": {"agree": 5, "disagree": 0, "too_close_to_tell": 1}, "on_each_pair's_order": {"agree": 12, "disagree": 0, "too_close_to_tell": 3}, "mean_difference": 0.025, "mean_absolute_difference_as_percent_of_the_mean_size": 15.9, "mean_absolute_difference_in_changes_between_members_as_percent_of_their_mean_size": 16.3}}}, {"quantity": "the barrier at the bond with the lowest top, in eV", "methods_and_checks": ["Plane-wave PAW DFT in VASP 6.6.1, at Γ, in periodic amorphous cells with no surface, which a learned potential quenched or annealed and DFT relaxed. The learned potential PET-MAD searched the bonds, and r²SCAN+rVV10 repeated a few. The other methods are single points at its structures. A molecule H–Y splits across a bond M–X, to give M–Y and X–H. It reacts, with no second one to help it, and energies have no zero-point term. A top is a path's highest saddle, and its barrier counts from the lowest minimum found before it, inside the film. A lowest value is among the few bonds that DFT repeated, and a typical one is a mean over about three near the potential's median. Energies over the free gas include the strain of making room in a cell of fixed volume, which a surface would spare, and which can outweigh the bonds' own energies in a dense film or for a large molecule. At a metal, Y usually ends among several cations, of which M is only one and needn't be the nearest, so a film's different bonds can give much the same products. In a silicate X may have no second Si, so that the reaction there cuts no bridge between two Si. These reactions missed our thin check against measurements: the lowest energies of reaction were about 1.1 eV (530%) too low, the measured ones lay between our lowest and typical ones, and one of three orders was wrong. In small molecules all four functionals put such tops about 0.2 eV (15%) under CCSD(T)'s, so their agreement doesn't bound the error. A typical value is also unsure by about 0.2 eV (11 to 27%), from the choice of bonds. In films with a metal, a harder search moved values by up to 0.4 eV (about half their size), and a large molecule's typical ones by far more."], "members": [{"member": "H₂", "note": "M and X stay bonded.", "r²SCAN+rVV10": 0.95, "r²SCAN": 0.94, "rev-vdW-DF2": 1.01, "PBE0-D3(BJ)": 0.95}, {"member": "NH₃", "note": "M and X stay bonded.", "r²SCAN+rVV10": 1.42, "r²SCAN": 1.41, "rev-vdW-DF2": 1.39, "PBE0-D3(BJ)": 1.43}, {"member": "H₂O", "note": "Of the 6 bonds studied, the molecule splits at another bond first at 1. The path's stretches weren't all joined by saddles' own descents, so it may have a further hump.", "r²SCAN+rVV10": 0.52, "r²SCAN": 0.5, "rev-vdW-DF2": 0.64, "PBE0-D3(BJ)": 0.42}, {"member": "CH₃OH", "note": "Of the 6 bonds studied, the molecule splits at another bond first at 1. M and X stay bonded.", "r²SCAN+rVV10": 1.04, "r²SCAN": 1.02, "rev-vdW-DF2": 0.86, "PBE0-D3(BJ)": 1.07}, {"member": "HF", "note": "Of the 7 bonds studied, the molecule splits at another bond first at 6. By the potential, the molecule splits at another bond first at 7 of 24 random bonds, so it may have easier ways to react. M and X stay bonded.", "r²SCAN+rVV10": 0.19, "r²SCAN": 0.19, "rev-vdW-DF2": 0.13, "PBE0-D3(BJ)": 0.29}, {"member": "HBr", "note": "Of the 4 bonds studied, the molecule splits at another bond first at 3.", "r²SCAN+rVV10": 1.6, "r²SCAN": 1.59, "rev-vdW-DF2": 1.68, "PBE0-D3(BJ)": 1.55}], "agreement": {"margin": 0.1, "all methods": {"on_each_member's_sign": {"agree": 6, "disagree": 0}, "on_each_pair's_order": {"agree": 14, "disagree": 1}}, "r²SCAN against r²SCAN+rVV10": {"on_each_member's_sign": {"agree": 6, "disagree": 0}, "on_each_pair's_order": {"agree": 14, "disagree": 0, "too_close_to_tell": 1}, "mean_difference": -0.0117, "mean_absolute_difference_as_percent_of_the_mean_size": 1.2, "mean_absolute_difference_in_changes_between_members_as_percent_of_their_mean_size": 1.3}, "rev-vdW-DF2 against r²SCAN+rVV10": {"on_each_member's_sign": {"agree": 6, "disagree": 0}, "on_each_pair's_order": {"agree": 14, "disagree": 0, "too_close_to_tell": 1}, "mean_difference": -0.00167, "mean_absolute_difference_as_percent_of_the_mean_size": 9.3, "mean_absolute_difference_in_changes_between_members_as_percent_of_their_mean_size": 20.4}, "PBE0-D3(BJ) against r²SCAN+rVV10": {"on_each_member's_sign": {"agree": 6, "disagree": 0}, "on_each_pair's_order": {"agree": 14, "disagree": 0, "too_close_to_tell": 1}, "mean_difference": -0.00167, "mean_absolute_difference_as_percent_of_the_mean_size": 5.1, "mean_absolute_difference_in_changes_between_members_as_percent_of_their_mean_size": 12.7}}}, {"quantity": "the lowest energy of reaction, in eV", "methods_and_checks": ["Plane-wave PAW DFT in VASP 6.6.1, at Γ, in periodic amorphous cells with no surface, which a learned potential quenched or annealed and DFT relaxed. The learned potential PET-MAD searched the bonds, and r²SCAN+rVV10 repeated a few. The other methods are single points at its structures. A molecule H–Y splits across a bond M–X, to give M–Y and X–H. It reacts, with no second one to help it, and energies have no zero-point term. A top is a path's highest saddle, and its barrier counts from the lowest minimum found before it, inside the film. A lowest value is among the few bonds that DFT repeated, and a typical one is a mean over about three near the potential's median. Energies over the free gas include the strain of making room in a cell of fixed volume, which a surface would spare, and which can outweigh the bonds' own energies in a dense film or for a large molecule. At a metal, Y usually ends among several cations, of which M is only one and needn't be the nearest, so a film's different bonds can give much the same products. In a silicate X may have no second Si, so that the reaction there cuts no bridge between two Si. These reactions missed our thin check against measurements: the lowest energies of reaction were about 1.1 eV (530%) too low, the measured ones lay between our lowest and typical ones, and one of three orders was wrong. In small molecules all four functionals put such tops about 0.2 eV (15%) under CCSD(T)'s, so their agreement doesn't bound the error. A typical value is also unsure by about 0.2 eV (11 to 27%), from the choice of bonds. In films with a metal, a harder search moved values by up to 0.4 eV (about half their size), and a large molecule's typical ones by far more."], "members": [{"member": "H₂", "note": "M and X stay bonded.", "r²SCAN+rVV10": -2.02, "r²SCAN": -1.93, "rev-vdW-DF2": -1.98, "PBE0-D3(BJ)": -2.18}, {"member": "NH₃", "note": "M and X stay bonded.", "r²SCAN+rVV10": -2.55, "r²SCAN": -2.28, "rev-vdW-DF2": -2.43, "PBE0-D3(BJ)": -2.65}, {"member": "H₂O", "r²SCAN+rVV10": -1.57, "r²SCAN": -1.38, "rev-vdW-DF2": -1.38, "PBE0-D3(BJ)": -1.45}, {"member": "CH₃OH", "note": "M and X stay bonded.", "r²SCAN+rVV10": -3.07, "r²SCAN": -2.64, "rev-vdW-DF2": -2.9, "PBE0-D3(BJ)": -3.1}, {"member": "HF", "note": "M and X stay bonded.", "r²SCAN+rVV10": -3.54, "r²SCAN": -3.4, "rev-vdW-DF2": -3.35, "PBE0-D3(BJ)": -3.47}, {"member": "HBr", "note": "M and X stay bonded.", "r²SCAN+rVV10": -2.67, "r²SCAN": -2.3, "rev-vdW-DF2": -2.63, "PBE0-D3(BJ)": -2.86}], "agreement": {"margin": 0.1, "all methods": {"on_each_member's_sign": {"agree": 6, "disagree": 0}, "on_each_pair's_order": {"agree": 14, "disagree": 0, "too_close_to_tell": 1}}, "r²SCAN against r²SCAN+rVV10": {"on_each_member's_sign": {"agree": 6, "disagree": 0}, "on_each_pair's_order": {"agree": 14, "disagree": 0, "too_close_to_tell": 1}, "mean_difference": 0.248, "mean_absolute_difference_as_percent_of_the_mean_size": 9.7, "mean_absolute_difference_in_changes_between_members_as_percent_of_their_mean_size": 18.8}, "rev-vdW-DF2 against r²SCAN+rVV10": {"on_each_member's_sign": {"agree": 6, "disagree": 0}, "on_each_pair's_order": {"agree": 15, "disagree": 0}, "mean_difference": 0.125, "mean_absolute_difference_as_percent_of_the_mean_size": 4.9, "mean_absolute_difference_in_changes_between_members_as_percent_of_their_mean_size": 9.5}, "PBE0-D3(BJ) against r²SCAN+rVV10": {"on_each_member's_sign": {"agree": 6, "disagree": 0}, "on_each_pair's_order": {"agree": 15, "disagree": 0}, "mean_difference": -0.0483, "mean_absolute_difference_as_percent_of_the_mean_size": 4.3, "mean_absolute_difference_in_changes_between_members_as_percent_of_their_mean_size": 17.6}}}, {"quantity": "a typical top over the free gas, in eV", "methods_and_checks": ["Plane-wave PAW DFT in VASP 6.6.1, at Γ, in periodic amorphous cells with no surface, which a learned potential quenched or annealed and DFT relaxed. The learned potential PET-MAD searched the bonds, and r²SCAN+rVV10 repeated a few. The other methods are single points at its structures. A molecule H–Y splits across a bond M–X, to give M–Y and X–H. It reacts, with no second one to help it, and energies have no zero-point term. A top is a path's highest saddle, and its barrier counts from the lowest minimum found before it, inside the film. A lowest value is among the few bonds that DFT repeated, and a typical one is a mean over about three near the potential's median. Energies over the free gas include the strain of making room in a cell of fixed volume, which a surface would spare, and which can outweigh the bonds' own energies in a dense film or for a large molecule. At a metal, Y usually ends among several cations, of which M is only one and needn't be the nearest, so a film's different bonds can give much the same products. In a silicate X may have no second Si, so that the reaction there cuts no bridge between two Si. These reactions missed our thin check against measurements: the lowest energies of reaction were about 1.1 eV (530%) too low, the measured ones lay between our lowest and typical ones, and one of three orders was wrong. In small molecules all four functionals put such tops about 0.2 eV (15%) under CCSD(T)'s, so their agreement doesn't bound the error. A typical value is also unsure by about 0.2 eV (11 to 27%), from the choice of bonds. In films with a metal, a harder search moved values by up to 0.4 eV (about half their size), and a large molecule's typical ones by far more."], "members": [{"member": "H₂", "note": "It's over 3 bonds. The potential found a path of this reaction's own at only 11 of 24 random bonds.", "r²SCAN+rVV10": 3.03, "r²SCAN": 3.13, "rev-vdW-DF2": 2.99, "PBE0-D3(BJ)": 2.91}, {"member": "NH₃", "note": "It's over 3 bonds. The potential found a path of this reaction's own at only 5 of 24 random bonds. M and X stay bonded at 1 of them. A doubt at one of them: The path's stretches weren't all joined by saddles' own descents, so it may have a further hump. ", "r²SCAN+rVV10": 5.02, "r²SCAN": 5.31, "rev-vdW-DF2": 4.87, "PBE0-D3(BJ)": 4.91}, {"member": "H₂O", "note": "It's over 3 bonds. The potential found a path of this reaction's own at only 4 of 24 random bonds. M and X stay bonded at 2 of them.", "r²SCAN+rVV10": 2.82, "r²SCAN": 3.06, "rev-vdW-DF2": 2.81, "PBE0-D3(BJ)": 2.79}, {"member": "CH₃OH", "note": "It's over 3 bonds. The potential found a path of this reaction's own at only 5 of 24 random bonds. M and X stay bonded at 2 of them.", "r²SCAN+rVV10": 3.77, "r²SCAN": 4.24, "rev-vdW-DF2": 3.69, "PBE0-D3(BJ)": 3.66}, {"member": "HF", "note": "Of the 3 typical bonds studied, the molecule splits at another bond first at 3."}, {"member": "HBr", "note": "Of the 2 typical bonds studied, the molecule splits at another bond first at 2."}], "agreement": {"margin": 0.1, "all methods": {"on_each_member's_sign": {"agree": 4, "disagree": 0}, "on_each_pair's_order": {"agree": 5, "disagree": 0, "too_close_to_tell": 1}}, "r²SCAN against r²SCAN+rVV10": {"on_each_member's_sign": {"agree": 4, "disagree": 0}, "on_each_pair's_order": {"agree": 5, "disagree": 0, "too_close_to_tell": 1}, "mean_difference": 0.275, "mean_absolute_difference_as_percent_of_the_mean_size": 7.5, "mean_absolute_difference_in_changes_between_members_as_percent_of_their_mean_size": 15.8}, "rev-vdW-DF2 against r²SCAN+rVV10": {"on_each_member's_sign": {"agree": 4, "disagree": 0}, "on_each_pair's_order": {"agree": 6, "disagree": 0}, "mean_difference": -0.07, "mean_absolute_difference_as_percent_of_the_mean_size": 1.9, "mean_absolute_difference_in_changes_between_members_as_percent_of_their_mean_size": 6.3}, "PBE0-D3(BJ) against r²SCAN+rVV10": {"on_each_member's_sign": {"agree": 4, "disagree": 0}, "on_each_pair's_order": {"agree": 6, "disagree": 0}, "mean_difference": -0.0925, "mean_absolute_difference_as_percent_of_the_mean_size": 2.5, "mean_absolute_difference_in_changes_between_members_as_percent_of_their_mean_size": 3.7}}}, {"quantity": "a typical barrier, in eV", "methods_and_checks": ["Plane-wave PAW DFT in VASP 6.6.1, at Γ, in periodic amorphous cells with no surface, which a learned potential quenched or annealed and DFT relaxed. The learned potential PET-MAD searched the bonds, and r²SCAN+rVV10 repeated a few. The other methods are single points at its structures. A molecule H–Y splits across a bond M–X, to give M–Y and X–H. It reacts, with no second one to help it, and energies have no zero-point term. A top is a path's highest saddle, and its barrier counts from the lowest minimum found before it, inside the film. A lowest value is among the few bonds that DFT repeated, and a typical one is a mean over about three near the potential's median. Energies over the free gas include the strain of making room in a cell of fixed volume, which a surface would spare, and which can outweigh the bonds' own energies in a dense film or for a large molecule. At a metal, Y usually ends among several cations, of which M is only one and needn't be the nearest, so a film's different bonds can give much the same products. In a silicate X may have no second Si, so that the reaction there cuts no bridge between two Si. These reactions missed our thin check against measurements: the lowest energies of reaction were about 1.1 eV (530%) too low, the measured ones lay between our lowest and typical ones, and one of three orders was wrong. In small molecules all four functionals put such tops about 0.2 eV (15%) under CCSD(T)'s, so their agreement doesn't bound the error. A typical value is also unsure by about 0.2 eV (11 to 27%), from the choice of bonds. In films with a metal, a harder search moved values by up to 0.4 eV (about half their size), and a large molecule's typical ones by far more."], "members": [{"member": "H₂", "note": "It's over 3 bonds. The potential found a path of this reaction's own at only 11 of 24 random bonds.", "r²SCAN+rVV10": 1.54, "r²SCAN": 1.53, "rev-vdW-DF2": 1.53, "PBE0-D3(BJ)": 1.54}, {"member": "NH₃", "note": "It's over 3 bonds. The potential found a path of this reaction's own at only 5 of 24 random bonds. M and X stay bonded at 1 of them. A doubt at one of them: The path's stretches weren't all joined by saddles' own descents, so it may have a further hump. ", "r²SCAN+rVV10": 2.8, "r²SCAN": 2.8, "rev-vdW-DF2": 2.71, "PBE0-D3(BJ)": 2.78}, {"member": "H₂O", "note": "It's over 3 bonds. The potential found a path of this reaction's own at only 4 of 24 random bonds. M and X stay bonded at 2 of them.", "r²SCAN+rVV10": 1.89, "r²SCAN": 1.91, "rev-vdW-DF2": 1.82, "PBE0-D3(BJ)": 1.87}, {"member": "CH₃OH", "note": "It's over 3 bonds. The potential found a path of this reaction's own at only 5 of 24 random bonds. M and X stay bonded at 2 of them.", "r²SCAN+rVV10": 4.22, "r²SCAN": 4.24, "rev-vdW-DF2": 4.07, "PBE0-D3(BJ)": 4.09}, {"member": "HF", "note": "Of the 3 typical bonds studied, the molecule splits at another bond first at 3."}, {"member": "HBr", "note": "Of the 2 typical bonds studied, the molecule splits at another bond first at 2."}], "agreement": {"margin": 0.1, "all methods": {"on_each_member's_sign": {"agree": 4, "disagree": 0}, "on_each_pair's_order": {"agree": 6, "disagree": 0}}, "r²SCAN against r²SCAN+rVV10": {"on_each_member's_sign": {"agree": 4, "disagree": 0}, "on_each_pair's_order": {"agree": 6, "disagree": 0}, "mean_difference": 0.0075, "mean_absolute_difference_as_percent_of_the_mean_size": 0.5, "mean_absolute_difference_in_changes_between_members_as_percent_of_their_mean_size": 1.2}, "rev-vdW-DF2 against r²SCAN+rVV10": {"on_each_member's_sign": {"agree": 4, "disagree": 0}, "on_each_pair's_order": {"agree": 6, "disagree": 0}, "mean_difference": -0.08, "mean_absolute_difference_as_percent_of_the_mean_size": 3.1, "mean_absolute_difference_in_changes_between_members_as_percent_of_their_mean_size": 4.9}, "PBE0-D3(BJ) against r²SCAN+rVV10": {"on_each_member's_sign": {"agree": 4, "disagree": 0}, "on_each_pair's_order": {"agree": 6, "disagree": 0}, "mean_difference": -0.0425, "mean_absolute_difference_as_percent_of_the_mean_size": 1.6, "mean_absolute_difference_in_changes_between_members_as_percent_of_their_mean_size": 4.4}}}, {"quantity": "a typical energy of reaction, in eV", "methods_and_checks": ["Plane-wave PAW DFT in VASP 6.6.1, at Γ, in periodic amorphous cells with no surface, which a learned potential quenched or annealed and DFT relaxed. The learned potential PET-MAD searched the bonds, and r²SCAN+rVV10 repeated a few. The other methods are single points at its structures. A molecule H–Y splits across a bond M–X, to give M–Y and X–H. It reacts, with no second one to help it, and energies have no zero-point term. A top is a path's highest saddle, and its barrier counts from the lowest minimum found before it, inside the film. A lowest value is among the few bonds that DFT repeated, and a typical one is a mean over about three near the potential's median. Energies over the free gas include the strain of making room in a cell of fixed volume, which a surface would spare, and which can outweigh the bonds' own energies in a dense film or for a large molecule. At a metal, Y usually ends among several cations, of which M is only one and needn't be the nearest, so a film's different bonds can give much the same products. In a silicate X may have no second Si, so that the reaction there cuts no bridge between two Si. These reactions missed our thin check against measurements: the lowest energies of reaction were about 1.1 eV (530%) too low, the measured ones lay between our lowest and typical ones, and one of three orders was wrong. In small molecules all four functionals put such tops about 0.2 eV (15%) under CCSD(T)'s, so their agreement doesn't bound the error. A typical value is also unsure by about 0.2 eV (11 to 27%), from the choice of bonds. In films with a metal, a harder search moved values by up to 0.4 eV (about half their size), and a large molecule's typical ones by far more."], "members": [{"member": "H₂", "note": "It's over 3 bonds. The potential found a path of this reaction's own at only 11 of 24 random bonds.", "r²SCAN+rVV10": 0.91, "r²SCAN": 1.01, "rev-vdW-DF2": 0.93, "PBE0-D3(BJ)": 0.72}, {"member": "NH₃", "note": "It's over 3 bonds. The potential found a path of this reaction's own at only 5 of 24 random bonds. M and X stay bonded at 1 of them.", "r²SCAN+rVV10": 3.11, "r²SCAN": 3.39, "rev-vdW-DF2": 3.13, "PBE0-D3(BJ)": 2.99}, {"member": "H₂O", "note": "It's over 3 bonds. The potential found a path of this reaction's own at only 4 of 24 random bonds. M and X stay bonded at 2 of them.", "r²SCAN+rVV10": 1.66, "r²SCAN": 1.89, "rev-vdW-DF2": 1.7, "PBE0-D3(BJ)": 1.66}, {"member": "CH₃OH", "note": "It's over 3 bonds. The potential found a path of this reaction's own at only 5 of 24 random bonds. M and X stay bonded at 2 of them.", "r²SCAN+rVV10": 2.82, "r²SCAN": 3.3, "rev-vdW-DF2": 2.79, "PBE0-D3(BJ)": 2.75}, {"member": "HF", "note": "It's over 3 bonds. The potential found a path of this reaction's own at only 1 of 24 random bonds.", "r²SCAN+rVV10": -0.19, "r²SCAN": -0.02, "rev-vdW-DF2": -0.08, "PBE0-D3(BJ)": -0.09}, {"member": "HBr", "note": "It's over 2 bonds. The potential found a path of this reaction's own at only 1 of 24 random bonds.", "r²SCAN+rVV10": -0.84, "r²SCAN": -0.48, "rev-vdW-DF2": -0.87, "PBE0-D3(BJ)": -1.11}], "agreement": {"margin": 0.1, "all methods": {"on_each_member's_sign": {"agree": 5, "disagree": 0, "too_close_to_tell": 1}, "on_each_pair's_order": {"agree": 14, "disagree": 0, "too_close_to_tell": 1}}, "r²SCAN against r²SCAN+rVV10": {"on_each_member's_sign": {"agree": 5, "disagree": 0, "too_close_to_tell": 1}, "on_each_pair's_order": {"agree": 14, "disagree": 0, "too_close_to_tell": 1}, "mean_difference": 0.27, "mean_absolute_difference_as_percent_of_the_mean_size": 17.0, "mean_absolute_difference_in_changes_between_members_as_percent_of_their_mean_size": 8.5}, "rev-vdW-DF2 against r²SCAN+rVV10": {"on_each_member's_sign": {"agree": 5, "disagree": 0, "too_close_to_tell": 1}, "on_each_pair's_order": {"agree": 15, "disagree": 0}, "mean_difference": 0.0217, "mean_absolute_difference_as_percent_of_the_mean_size": 2.6, "mean_absolute_difference_in_changes_between_members_as_percent_of_their_mean_size": 3.1}, "PBE0-D3(BJ) against r²SCAN+rVV10": {"on_each_member's_sign": {"agree": 5, "disagree": 0, "too_close_to_tell": 1}, "on_each_pair's_order": {"agree": 15, "disagree": 0}, "mean_difference": -0.0917, "mean_absolute_difference_as_percent_of_the_mean_size": 7.9, "mean_absolute_difference_in_changes_between_members_as_percent_of_their_mean_size": 8.4}}}]}